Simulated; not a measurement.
{"formula": "C7H9CuIN", "space_group": "C2/c", "property": "orbital make-up of the electronic states", "method": {"name": "r²SCAN+rVV10, with Löwdin's projections of the states", "program": "our DFT code", "known_error": "In our tests on 61 crystals, our DFT code and VASP agreed within 0.05 eV on a centre and 1 point on a share nine times in ten, but another choice of orbitals often changes a share by 10 to 60% of itself, and typically moves a centre by 0.1 eV, or by 0.3 for an early metal's d and 0.7 for a metal's p."}, "notes": ["Our DFT code projects the states on free atoms' orbitals, made orthogonal by Löwdin's method, and our own script averages over energy, so counts and shares are approximate.", "A shell's centre is the mean energy of the middle 80% of its filled states, over all its element's atoms, and its marks are the means around their 10% and 90% points. Its count includes its share of the bonds, so a formally empty shell has one too.", "What a shell has below the lowest energy that is counted, as in the 2s bands of N, O and F, is left out, so its count can be short.", "Energies are from the valence-band top, and states are counted down to −12 eV. A shell may have gaps between its marks, so its centre is a mean and needn't be a level. Weight in a distant band can pull a mark far out, and the centre too.", "The shares of the highest filled and the lowest empty state are means over any states that are degenerate with them. Those within 0.3 eV can differ, since a flatter band nearby can outweigh that state.", "The rest of the states lies in shells that aren't named, such as most elements' outer s, or in no orbital, as between the atoms. Most metals' empty p shells aren't projected on, so their neighbours' counts and shares take in part of that weight.", "These states are calculated without spin–orbit coupling, which would split I 5p.", "The remaining notes are on the crystal's structure and ground state.", "r²SCAN binds monovalent Cu in halides too weakly against divalent Cu and the metal, by 0.3 to 0.5 eV for each Cu atom in our tests against measurement. So it makes the real CuCl, CuBr and CuI unstable, and halides with less Cu too stable.", "r²SCAN+rVV10 puts Cu's and Ag's filled d levels too high, so such a compound's gap is typically 0.6 to 1.1 eV too narrow, and can close."], "values": {"filled_shells": {"N 2p": {"electrons_per_atom": 3.4, "centre_eV": -5.96, "lower_mark_eV": -9.8, "upper_mark_eV": -2.9}, "H 1s": {"electrons_per_atom": 0.6, "centre_eV": -6.58, "lower_mark_eV": -9.8, "upper_mark_eV": -4.4}, "Cu 3d": {"electrons_per_atom": 9.8, "centre_eV": -1.29, "lower_mark_eV": -3.2, "upper_mark_eV": -0.3}, "C 2p": {"electrons_per_atom": 2.7, "centre_eV": -6.19, "lower_mark_eV": -9.5, "upper_mark_eV": -3.0}, "I 5p": {"electrons_per_atom": 5.5, "centre_eV": -2.99, "lower_mark_eV": -4.6, "upper_mark_eV": -0.6}}, "shares_within_0.3_eV_of_the_valence_band_top_percent": {"Cu 3d": 68, "I 5p": 23, "N 2p": 4, "C 2p": 1, "H 1s": 1, "the rest": 3}, "shares_within_0.3_eV_of_the_conduction_band_bottom_percent": {"C 2p": 62, "N 2p": 24, "H 1s": 4, "Cu 3d": 2, "I 5p": 1, "the rest": 8}, "shares_of_the_highest_filled_state_percent": {"Cu 3d": 58, "I 5p": 40, "C 2p": 1, "the rest": 1}, "shares_of_the_lowest_empty_state_percent": {"C 2p": 61, "N 2p": 22, "H 1s": 5, "Cu 3d": 2, "I 5p": 1, "the rest": 9}}, "structure": {"cell": {"a": 13.51, "b": 15.188, "c": 8.094, "beta": 99.2}, "sites": [["N", "8f", 0.098, 0.1901, 0.0574], ["H", "8f", 0.1124, 0.4047, 0.3417], ["H", "8f", 0.0728, 0.3142, 0.5777], ["H", "8f", 0.0959, 0.2488, 0.2868], ["H", "8f", 0.1046, 0.1425, 0.8204], ["H", "8f", 0.0751, 0.4736, 0.1659], ["H", "8f", 0.1549, 0.4196, 0.8922], ["H", "8f", 0.2013, 0.3393, 0.6372], ["H", "8f", 0.2032, 0.4529, 0.2343], ["H", "8f", 0.1618, 0.2284, 0.6002], ["Cu", "8f", 0.0565, 0.0735, 0.1371], ["C", "8f", 0.1052, 0.2609, 0.1581], ["C", "8f", 0.1106, 0.2013, 0.8978], ["C", "8f", 0.1237, 0.3453, 0.1039], ["C", "8f", 0.1311, 0.2827, 0.8317], ["C", "8f", 0.1287, 0.423, 0.2184], ["C", "8f", 0.1377, 0.3551, 0.938], ["C", "8f", 0.1431, 0.2915, 0.652], ["I", "8f", 0.137, 0.0454, 0.4487]], "relaxed_in": "r²SCAN+rVV10", "starting_structure": "a measured one from the Crystallography Open Database"}, "ground_state": {"method": "r²SCAN+rVV10", "program": "our DFT code", "energy_above_hull_meV_per_atom": 143, "magnetic_order": "none"}, "notes_on_the_results": {"notes": ["The remaining notes are on the crystal's structure and ground state.", "Its volume ends 7% smaller than in the measured structure from which it began. The calculation leaves out thermal and zero-point expansion."]}, "run_times": {"this_property": ["Our DFT code, r²SCAN+rVV10 single point with density of states (76 atoms, 36 k-points, 252-point k-mesh for the density of states): 3.3 min on 16 vCPUs (AMD EPYC)."]}}